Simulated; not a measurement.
{"step": "MoH* + H* → Mo* + H2*", "face": "Mo(321)", "about": "Part of a network of reactions for the thermal atomic layer deposition of Mo on itself. The slab was cut from the crystal at rev-vdW-DF2's lattice (a = 3.149 Å), and is 8.2 Å thick, with its lowest 45% of atoms held. It has narrow (110) terraces, between close-packed steps. In rev-vdW-DF2's tests of this slab with Cl, CO and an adatom, a finer k-mesh than the energies' moved an energy of adsorption by up to 0.02 eV (0.9%), a wider cell (where the site was the same) by 0.010 eV (0.5%), and more held layers by 0.007 eV (0.4%), where the percentages are of those energies' mean size.", "method": "Plane-wave PAW DFT in our DFT code. rev-vdW-DF2 made the structures and vibrations, from starts that learned potentials proposed, and r²SCAN+rVV10, optB88-vdW and RPBE are single points on those structures. optB88-vdW is close kin to rev-vdW-DF2, so their agreement shows little, and RPBE has no dispersion, so it binds large fragments too weakly. A star marks what is adsorbed. Each fragment is alone in its cell on a clean face, where a film that grows is crowded and rough. Energies are electronic, with no zero-point energy unless they say so. The slab is Mo66, with its lowest 30 atoms held, in a cell of 1.11 nm² by 22.5 Å, with a dipole correction. Its k-mesh is 2×2 shifted for structures and 3×3 for energies, which are extrapolated from a Gaussian smearing of 0.2 eV. Each energy had a search for lower electronic states. rev-vdW-DF2's also tested for a magnet, and the other methods have spin only where it found one. Wavenumbers are with the slab held still, so by the reduced mass the stretch of a bond to one of its atoms is too low, by up to about half where that atom is much the lighter. Reactants and products are each at their lowest found, and apart, from runs that aren't among those timed here. For a metal complex that any cycle doses, a whole silane, H2, O2, O3 and N2O, that is only among the forms in which it lands from the gas. Atoms count as bonded within 1.22 times the sum of their covalent radii plus 0.1 Å, and hollows of different stacking aren't told apart.", "search": "The learned potential PET-MAD began 36 scans and 80 guesses with the bonds half made, and refined the lowest. DFT tried 1 of the lowest paths, and a lower one may exist. Moves between sites and conformers are taken to be faster than the step. One calculator jumped between all these structures, which is the likely cause of any warning on its trajectory's energy.", "known_errors": ["Against 15 barriers of small molecules on Ru, Rh, Ir and NiAl, derived from measurements (three are those of functionals that match molecular beams, one of them RPBE), the mean absolute error was 0.41 eV (46% of the mean size) in rev-vdW-DF2, 0.50 (55%) in r²SCAN+rVV10, 0.35 (39%) in optB88-vdW and 0.16 (18%) in RPBE. On average rev-vdW-DF2 put the 7 from the gas 0.56 eV (77%) too low, the 5 splittings on the surface 0.29 eV (31%) too low and the 3 recombinations 0.28 eV (22%) too high. In rev-vdW-DF2, 29 differences between them of over 0.2 eV (0.87 on average) were 58% off, and 86% had the right sign. So rev-vdW-DF2 missed our pass mark (0.2 eV and 25%, with differences under 50% off and 85% right in sign). RPBE met it. Trends between faces are barely tested. No measured case had a halogen, a precursor or a large ligand, or was on Mo or a silicide.", "In all 26 whole reactions that were checked against tabulated enthalpies (of metal halides, carbonyls and RuO₄), all four methods put the way from the gaseous precursor to the film too far uphill, by a mean 1.6 to 1.9 eV a molecule (47% to 57% of the mean size). Their spread doesn't show this error, and how it's shared among the steps is unknown.", "A random 162 steps were searched again on PET-MAD alone, about three times as hard and from another seed. In rev-vdW-DF2 its top was over 0.1 eV lower (about 14% of a typical barrier) in 24, and that much higher in 11. Only 10 of the lower ones were converged saddles that lead to the products, and those were at most 0.5 eV lower.", "As a test of the program alone, VASP made r²SCAN+rVV10 single points on the same structures for 1099 steps of smaller fragments without spin. Its barriers differed from our DFT code's by a mean 0.004 eV (0.6% of their mean size), and by at most 0.03."], "outcome": "On the lowest proposed path DFT found no saddle, and its products relaxed straight back to the reactants. The path may rise further, so the barrier is a lower bound for it. The top is no stationary point: DFT relaxed it with its reacting coordinates held where PET-MAD's path was highest, and with springs on any other bond within the adsorbate that was about to part.", "reaction_energy_eV": {"rev-vdW-DF2": 1.01, "r²SCAN+rVV10": 1.15, "optB88-vdW": 1.0, "RPBE": 1.0, "range": "0.15 eV, 14% of their mean size (0.15 eV without RPBE)", "signs": "agree"}, "in_rev-vdW-DF2": {"apart": {"MoH*": "Mo to 6 Mo; H to 2 Mo", "H*": "H to 2 Mo", "Mo*": "Mo to 6 Mo", "H2*": "H to 1 Mo (×2)"}, "along_the_path": {"before": {"eV_against_the_top_on_the_structures_mesh": -0.81, "parting_Mo1–H2_Å": 1.89, "forming_H2–H3_Å": 2.38, "bonded": "Mo to 6 Mo; H to 1 Mo; H to 2 Mo"}, "top": {"eV_against_the_top_on_the_structures_mesh": 0.0, "parting_Mo1–H2_Å": 3.54, "forming_H2–H3_Å": 0.75, "bonded": "Mo to 6 Mo; H to 1 Mo (×2)"}}, "at_the_top": {"bonds_to_the_slab_Å": {"Mo1–Mo(s)": [2.4, 2.56, 2.71, 2.9, 2.98, 3.02], "H2–Mo(s)": [1.99], "H3–Mo(s)": [1.98]}, "own_bonds_Å": {"H2–H3": 0.75}, "bader_charge_e": -0.23, "bader_charges_e": {"Mo1": -0.12, "H2": -0.06, "H3": -0.06}, "work_function_eV": {"clean": 4.45, "with_it": 4.23}, "d_band_centre_of_the_bonded_atoms_when_clean_eV": -0.2, "largest_move_of_a_slab_atom_Å": 0.12, "wavenumbers_cm-1": "1169i 394i 83 107 212 234 694 815 4066", "structure_Å": "Mo1 0.00 0.00 0.70; H2 -3.16 -0.83 2.08; H3 -3.72 -0.39 1.87; Mo(s) -0.91 0.16 -1.51; Mo(s) 1.14 -1.75 -1.43; Mo(s) 2.04 0.66 -0.69; Mo(s) 0.06 2.55 -0.67; Mo(s) -2.88 -0.71 0.11; Mo(s) -0.85 -2.49 0.05"}}, "run_times": ["a search for a fragment's poses with the learned potential PET-MAD (68 atoms): 66 s on 16 vCPUs (AMD EPYC).", "a search for a step's saddles with the learned potential PET-MAD (69 atoms): 1,444 s on 16 vCPUs (AMD EPYC).", "rev-vdW-DF2 search for a saddle and its ends in our DFT code, with the learned potential PET-MAD choosing the steps (69 atoms): 578 s on 16 vCPUs (AMD EPYC).", "rev-vdW-DF2 relaxation of a slab in our DFT code (66 atoms): 29 s on 16 vCPUs (AMD EPYC).", "rev-vdW-DF2 single point on a slab in our DFT code, with a search for lower electronic states, 3 runs (66 to 69 atoms): 15 to 385 s each on 16 vCPUs (AMD EPYC).", "r²SCAN+rVV10 single point on a slab in our DFT code, with a search for lower electronic states, 2 runs (66 to 69 atoms): 109 to 131 s each on 16 vCPUs (AMD EPYC).", "optB88-vdW single point on a slab in our DFT code, with a search for lower electronic states, 2 runs (66 to 69 atoms): 31 to 69 s each on 16 vCPUs (AMD EPYC).", "RPBE single point on a slab in our DFT code, with a search for lower electronic states, 2 runs (66 to 69 atoms): 29 to 151 s each on 16 vCPUs (AMD EPYC, Intel Xeon).", "rev-vdW-DF2 force constants of an adsorbate by finite differences in our DFT code (69 atoms): 201 s on 16 vCPUs (AMD EPYC)."]}